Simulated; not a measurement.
{"formula": "Hf2TaFe5B2", "space_group": "P4/mbm", "property": "plasma frequency and Fermi velocity", "method": {"name": "r²SCAN", "program": "The DFT code and BoltzTraP2 26.3.1", "known_error": "In our tests on 28 metals, its plasma frequencies missed the measured ones by 13% in the median and were mostly too high, most of all in the magnets Fe and FeSn, at 1.7 and 2.6 times the measured."}, "notes": ["BoltzTraP2 interpolated the bands from 609 irreducible k-points. The sums over the Fermi surface are at 300 K, without spin–orbit coupling. The plasma frequency is Drude's, unscreened. All electrons are taken to have one mean free path λ, which isn't calculated. Correlations that make electrons heavier are left out.", "These are the figures of the magnetic order that is given, and can change much with that order.", "The remaining notes are on the crystal's structure and ground state.", "r²SCAN puts the magnetic metals Cr, Fe and Co too low in energy beside many of their compounds, so one that has been made can seem unstable, most of all where that element is among its competing phases.", "r²SCAN can give a metal moments that are too large, or that the real one lacks, and can choose the wrong order."], "caution": "The crystal's structure or ground state is in some doubt; see the notes after the results.", "structure": {"cell": {"a": 8.859, "c": 2.998}, "sites": [["Hf", "4g", 0.1783, 0.6783, 0], ["Ta", "2a", 0, 0, 0], ["Fe", "2c", 0, 0.5, 0.5], ["Fe", "8j", 0.0644, 0.2241, 0.5], ["B", "4g", 0.3829, 0.8829, 0]], "relaxed_in": "r²SCAN", "starting_structure": "a calculated one from the Alexandria database"}, "values": {"plasma_frequency_eV": 1.65, "rms_fermi_velocity_1e5_m_per_s": 2.78, "resistivity_times_mean_free_path_1e-16_ohm_m2": 53.6, "lowest_plasma_frequency_eV": 1.52, "highest_plasma_frequency_eV": 1.88, "resistivity_times_mean_free_path_along_best_axis_1e-16_ohm_m2": 46.8, "resistivity_times_mean_free_path_along_worst_axis_1e-16_ohm_m2": 57.8, "spin_polarisation_of_current_percent": 2}, "ground_state": {"method": "r²SCAN", "program": "dft", "energy_above_hull_meV_per_atom": 166, "magnetic_order": "ferromagnetic", "kind_of_order_is_decided_in_this_method": false}, "notes_on_the_results": {"notes": ["The plasma frequency is 1.52 eV in the ab plane and 1.88 along c, with a root mean square of 1.65.", "The resistivity times λ is 57.8 × 10⁻¹⁶ Ω m² in the ab plane and 46.8 along c, with a harmonic mean of 53.6.", "The mean plasma frequency is 1.18 eV for the majority spin and 1.15 eV for the minority spin, which add in squares. In these sums the two spins have 0.06 and 0.10 states per eV and atom, with root-mean-square velocities of 3.23 and 2.47 × 10⁵ m/s. With one relaxation time, the current's spin polarisation is 2%, in favour of the majority spin.", "The remaining notes are on the crystal's structure and ground state.", "The magnetic order is undecided, since the lowest states are too close to rank with confidence."]}, "run_times": {"this_property": ["r²SCAN single point with band energies, 8 runs (20 atoms, 352 k-points, spin-polarised): from 35 s (bands at 50 k-points) to 2.1 min (bands at 320 k-points) on 16 vCPUs, summing to 11 min.", "BoltzTraP2, band interpolation and Boltzmann transport, 4 runs (20 atoms, 18 bands): from 3 s (50 irreducible k-points) to 6 s (609 irreducible k-points) on 4 vCPUs (Intel Xeon), summing to 18 s.", "Together these used 3.0 vCPU-hours."]}}